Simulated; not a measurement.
{"title": "F₂ breaking the Ge–Ge dimer bond of (*Ge)₂(*GeF)GeF, on Ge(100)-(2×1), with one F on each dimer atom", "sort": "cleavage of a dimer bond", "process": "chemical etching, by neutral molecules or atoms in a vacuum, with no ions, light or solvent", "equation": "(*Ge)₂(*GeF)GeF + F₂(g) → (*Ge)₂GeF₂ + *GeF₂", "notation": "A star marks an atom that is bound to the rest of the solid, a dot a dangling bond, and (g) one molecule or atom in the gas.", "surface": "Ge(100)-(2×1), with one F on each dimer atom. It was made from the H-ended face, with F in place of each H.", "molecules": ["F₂, fluorine"], "series": [{"series": "A molecule breaks one of a surface atom's bonds (the proton's relay: none; the surface: Ge(100)-(2×1), with one F on each dimer atom; the site: 1; the bond: to *GeF (a dimer bond); the atom's end groups: F; the atom's bonds to the solid: 3)", "what_changes": "the etchant", "here": "F₂"}, {"series": "A molecule breaks one of a surface atom's bonds (the etchant: F₂; the proton's relay: none; the surface: Ge(100)-(2×1), with one F on each dimer atom; the site: 1; the atom's end groups: F; the atom's bonds to the solid: 3; the kind of bond: one to the solid)", "what_changes": "the bond", "here": "to *GeF (a dimer bond)"}, {"series": "A molecule breaks one of a surface atom's bonds (the etchant: F₂; the proton's relay: none; the atom's end groups: F; the atom's bonds to the solid: 3; the kind of bond: one to the solid)", "what_changes": "the surface and its site, and where an atom has unlike bonds the one that breaks", "here": "Ge(100)-(2×1), with one F on each dimer atom; site 1; (*Ge)₂(*GeF)GeF; bond to *GeF (a dimer bond)"}, {"series": "A molecule breaks one of a surface atom's bonds (the etchant: F₂; the proton's relay: none; the surface: Ge(100)-(2×1), with one F on each dimer atom; the site: 1; the atom's end groups at first: F; the kind of bond: one to the solid; the earlier steps' gas: F₂)", "what_changes": "the number of earlier steps on that atom, and where an atom has unlike bonds the one that breaks", "here": "0, (*Ge)₂(*GeF)GeF, bond to *GeF (a dimer bond)"}, {"series": "A molecule breaks one of a surface atom's bonds (the etchant: X₂; the proton's relay: none; the surface: Ge(100)-(2×1), with one X on each dimer atom; the site: 1; the bond: to *GeX (a dimer bond); the atom's end groups: X; the atom's bonds to the solid: 3)", "what_changes": "the halogen X", "here": "F"}], "method": {"slab": "The slab was cut from the bulk crystal, with 7 atomic layers and an H-capped back. The lowest 2 layers and their H are held. For this record DFT relaxed all but the 32 held atoms of the slab's 80 (Ge₅₆H₁₆F₈), in a periodic cell of 11.31 by 11.31 Å at 90° (1.28 nm²) that is 25 Å high. The cell's sides and the held atoms' places were set beforehand, with our DFT code, another plane-wave PAW code.", "dft": "Plane-wave PAW DFT in VASP 6.6.1, with a cutoff of 500 eV, a 2×2 mesh of k-points shifted from Γ by 0.5 and 0.5 of a step, Gaussian smearing of 0.01 eV and a dipole correction. Each gas is one molecule in a box, at the same cutoff. The PAW datasets are VASP's F_GW_new, Ge_GW, Ge_d and H_GW, whose projectors are applied in real space on slabs. Of an element's two, the one with the d shell as valence is for its atoms in the bonds that the search named, those that leave, those bound to N, O or F before the step, and a gas's. Structures were converged on r²SCAN+rVV10's own forces, to 0.03 eV/Å unless a doubt says otherwise, by our optimiser, in which a learned potential only chooses the next point. Each energy is then a single point from a fresh start, with its total moment held at a whole number. Where a closed shell on a slab had orbitals that polarise easily, or a narrow gap, a start with opposed moments was tried too, and a triplet if that won, if the gap was narrow or, in r²SCAN+rVV10, if one atom had filled and empty levels close together. A molecule with a small gap was tried at other total moments. Other methods began from r²SCAN+rVV10's moments, and on a slab kept an open shell's total. The lowest state is given, and that search can miss a lower one. The values in HSE06-D3(BJ), rev-vdW-DF2 and RPBE are such single points on r²SCAN+rVV10's structures, and not those methods' own minima or saddles. RPBE has no dispersion term, so can put a state that dispersion binds, as it does a large adsorbed molecule, far too high. Short launches in RPBE start each run, seed its spins, and print the charges of r²SCAN+rVV10's orbitals, which they then hold still. Their energies and forces, of which VASP can warn, aren't used. HSE06's exact exchange is on VASP's coarser grid (PRECFOCK = Fast), which by an estimate puts about 1% of such cases off by 0.02 to 0.05 eV, or over 10% of a small value.", "search": "Paths were searched with the potential PET-MAD (PET-MAD-S 1.6, learned from r²SCAN without spin), with D3(BJ) added. From 1 choice of reacting atoms it relaxed 80 poses with the bonds half made, tried to climb from 11 of them to saddles, and drove the bonds from 26 other starts, and found 0 paths. A path, or another reaction altogether, may exist. Beside those counts, a second search from 27 new starts, with another learned potential, offered DFT no further path. Paths that begin after some other reaction were refused. Products with no other broken bond were also sought from every side of the bond. A further try sought open lines along which to lead the etchant to the bond, but none looked promising in PET-MAD, so DFT followed none.", "zero_point_terms": "They are harmonic, from the vibrations of 10 atoms at and around the reacting bonds, with all the others held. DFT's are from central differences of 0.03 Å, which soften the turning of an X–H, so that a free H₂'s or HF's reads up to about 200i cm⁻¹. "}, "known_errors": ["Where 17 saddles from the same search were set against experiments, mostly for small molecules on silicon and metals, r²SCAN+rVV10's energy from the gas was off by 0.38 eV on average (70% of their mean size), and too low in 16. Against seven measured activation energies of eliminations from silanes, halodisilanes and germanes in the gas, r²SCAN+rVV10 with zero-point terms was off by 0.18 eV on average (8%), and missed our mark on the changes between like reactions (0.28 eV off, or about 100% of their mean size). On those molecules ωB97M-V (7%) and CCSD(T) (5%) met our marks. The highest step of one atom's removal didn't predict the measured activation energies of eight whole etches of Si and SiO₂, and missed our mark. Three of those, all by halogens or their atoms, had a stage for which no path to a stable product was found, and the other five were off by 0.8 eV on average (about 80%). These checks, and any counts of repeated searches, are from calculations in our DFT code, another code. The quickest 26 of 28 steps that were searched afresh in both codes had the same sort of outcome, though in one a search found only a part of the path. Their r²SCAN+rVV10 barriers and other energies differed by a mean 0.018 eV (under 2%), and by at most 0.05 eV but for two reaction energies (0.13 and 0.28 eV), whose searches probably found different products. The other 2 weren't compared.", "In a random 44 steps with a whole barrier, a harder search from another seed moved that by a mean 0.04 eV (3%), and lowered no highest saddle by over 0.05 eV, but in two it found only a barrier 0.3 or 0.5 eV (5 or 48%) higher. Of eight with a partial or stray path, it lowered one by 1.05 eV (75% of those barriers' mean). Of 11 with no barrier, it gave a saddle in one. ", "Energies are electronic ones, extrapolated to no smearing, with no zero-point, thermal or entropy terms and no spin–orbit coupling. They hold for this slab and coverage, and the slab's size wasn't varied for this case."], "doubts": ["In this step both of the molecule's halves form new bonds. A step in which one atom is taken and the rest escapes as a radical wasn't searched, and may be easier."], "reacting_bonds": {"mechanism_searched": "The reacting Ge atom gains F, and the Ge atom from which it parts gains F.", "where_the_product's_search_began": "directly", "bonds_to_form": ["Ge49–F81", "Ge52–F82"], "bonds_to_break": ["F81–F82", "Ge49–Ge52"]}, "outcome": "No path for this step was found, so the barrier is unknown. The search ended thus: “The search with the potential found no path.” The product is the lowest that a separate search with the potential found, relaxed by DFT.", "values": [{"quantity": "barrier", "definition": "No path was found.", "eV": null}, {"quantity": "reaction energy", "definition": "The energy of the surface after the step less that of the reactants apart. It's negative where the step releases energy.", "eV": {"r²SCAN+rVV10": -6.86, "HSE06-D3(BJ)": -6.58, "rev-vdW-DF2": -6.42, "RPBE": -5.74}, "agreement": "The slab's 3 methods with dispersion agree on the sign, and span 0.44 eV, or 6% of r²SCAN+rVV10's value. RPBE, without dispersion, has the same sign as r²SCAN+rVV10.", "zero_point_term_to_add_eV": {"r²SCAN+rVV10": 0.06}}], "states": {"about": "All of these are r²SCAN+rVV10's, unless a key names another method. An atom's number is its place in the cell, and a bonded neighbour is any atom within about 1.3 times the sum of the covalent radii, which at a saddle can be a mere contact. Energies count from the surface before the step, with any arriving gas far away. A slab's gap and edges are those of the whole thin slab at its k-points, surface states and underside included, so they aren't the material's own. Those points omit Γ, so they can overstate even the slab's gap, and serve only to compare states. Where a molecule has no bound empty level, its LUMO is a state of its box. The dipole is the whole cell's, and is positive where its positive end is on top. Bader's charges are left out where their basins were doubtful, and on a slab with covalent bonds between like atoms, where their signs can mislead. Hirshfeld's are on another scale, and are usually several times smaller. ", "in_order": [{"state": "the surface before the step", "is": "a minimum", "lengths_Å": {"Ge49–Ge52": 2.52}, "bonded_neighbours_Å": {"Ge49": "F73 1.74, Ge42 2.44, Ge41 2.44, Ge52 2.52", "Ge52": "F76 1.74, Ge45 2.44, Ge44 2.44, Ge49 2.52"}, "hirshfeld_charges_e": {"Ge49": 0.21, "Ge52": 0.21}, "gap_eV": {"r²SCAN+rVV10": 1.35, "HSE06-D3(BJ)": 1.74}, "band_edges_from_the_vacuum_eV": {"r²SCAN+rVV10": {"highest_filled": -7.3, "lowest_empty": -5.94}, "HSE06-D3(BJ)": {"highest_filled": -7.59, "lowest_empty": -5.85}}, "dipole_e_Å": -1.77}, {"state": "the arriving gas", "is": "a molecule of F₂", "lengths_Å": {"F81–F82": 1.4}, "bonded_neighbours_Å": {"F81": "F82 1.40", "F82": "F81 1.40"}, "hirshfeld_charges_e": {"F81": 0.0, "F82": 0.0}, "homo_lumo_gap_eV": {"r²SCAN+rVV10": 4.66, "HSE06-D3(BJ)": 7.13}}, {"state": "the surface after the step", "is": "a minimum", "energy_eV": -6.86, "lengths_Å": {"Ge49–F81": 1.78, "Ge52–F82": 1.72, "F81–F82": 2.61, "Ge49–Ge52": 4.12}, "bonded_neighbours_Å": {"Ge49": "F73 1.73, F81 1.78, Ge41 2.42, Ge42 2.42", "Ge52": "F82 1.72, F76 1.79, Ge44 2.44, Ge45 2.44", "F81": "Ge49 1.78", "F82": "Ge52 1.72"}, "hirshfeld_charges_e": {"Ge49": 0.36, "Ge52": 0.36, "F81": -0.2, "F82": -0.2}, "gap_eV": {"r²SCAN+rVV10": 1.36, "HSE06-D3(BJ)": 1.75}, "band_edges_from_the_vacuum_eV": {"r²SCAN+rVV10": {"highest_filled": -7.32, "lowest_empty": -5.96}, "HSE06-D3(BJ)": {"highest_filled": -7.61, "lowest_empty": -5.86}}, "dipole_e_Å": -1.8}]}, "structures": {"about": "Positions in Å of the reacting groups and the atoms that hold them, with the vacuum along +z. The minima and saddles are r²SCAN+rVV10's. The slab is periodic in its plane, so two bonded atoms may be printed a cell apart.", "the surface before the step": "Ge41 4.30 4.19 14.03; Ge42 7.13 7.02 14.03; Ge44 7.03 1.47 14.03; Ge45 9.86 4.29 14.04; Ge49 6.19 5.13 15.27; Ge52 7.97 3.35 15.27; F73 5.75 5.57 16.90; F76 8.40 2.92 16.90", "the surface after the step": "Ge41 4.20 4.17 13.97; Ge42 7.14 7.11 13.98; Ge44 6.99 1.44 14.06; Ge45 9.88 4.32 14.06; Ge49 5.74 5.57 15.21; Ge52 8.65 2.66 15.36; F73 4.98 6.33 16.57; F76 9.91 1.40 15.27; F81 6.88 4.42 15.93; F82 8.55 2.76 17.07"}, "run_times": ["r²SCAN+rVV10 relaxation in VASP, with the learned potential PET-MAD choosing the steps (80 atoms): 1,267 s on 16 vCPUs (AMD EPYC).", "r²SCAN+rVV10 single point in VASP, after a rough start in RPBE, 9 runs (80 to 82 atoms): 238 to 770 s each on 32 vCPUs (AMD EPYC, Intel Xeon).", "search for the step's paths with the learned potential PET-MAD and D3(BJ), 2 runs (82 atoms): 742 to 2,741 s each on 16 vCPUs (AMD EPYC, Intel Xeon).", "starts for a second search with the learned potential PET-MAD and D3(BJ), 2 runs (82 atoms): 167 to 235 s each on 8 vCPUs (AMD EPYC, Intel Xeon).", "searches for saddles and their ends with a learned potential, and not DFT, 2 runs (82 atoms): 132 to 172 s each on one shared H100.", "search for the lowest product with the learned potential PET-MAD and D3(BJ) (82 atoms): 418 s on 16 vCPUs (AMD EPYC).", "r²SCAN+rVV10 relaxation in VASP, with the learned potential PET-MAD choosing the steps, 6 runs (80 to 82 atoms): 499 to 3,380 s each on 32 vCPUs (AMD EPYC, Intel Xeon).", "r²SCAN+rVV10 relaxation of a molecule in VASP, with the learned potential PET-MAD choosing the steps (2 atoms): 123 s on 8 vCPUs (AMD EPYC).", "r²SCAN+rVV10 single point of a molecule in VASP, after a rough start in RPBE (2 atoms): 95 s on 8 vCPUs (AMD EPYC).", "rev-vdW-DF2 single point of a molecule in VASP, after a rough start in RPBE (2 atoms): 82 s on 8 vCPUs (AMD EPYC).", "RPBE single point of a molecule in VASP, after a rough start in RPBE (2 atoms): 48 s on 8 vCPUs (AMD EPYC).", "HSE06-D3(BJ) single point of a molecule in VASP, after a rough start in RPBE (2 atoms): 30 s on 8 vCPUs (AMD EPYC).", "rev-vdW-DF2 single point in VASP, after a rough start in RPBE, 4 runs (80 to 82 atoms): 223 to 423 s each on 16 vCPUs (AMD EPYC).", "RPBE single point in VASP, after a rough start in RPBE, 4 runs (80 to 82 atoms): 198 to 234 s each on 16 vCPUs (AMD EPYC, Intel Xeon).", "HSE06-D3(BJ) single point in VASP, after a rough start in RPBE, 4 runs (80 to 82 atoms): 1,123 to 1,908 s each on 32 vCPUs (AMD EPYC, Intel Xeon).", "r²SCAN+rVV10 force constants by finite differences in VASP, 4 runs (80 to 82 atoms): 4,749 to 10,953 s each on 32 vCPUs (AMD EPYC, Intel Xeon).", "r²SCAN+rVV10 force constants by finite differences in VASP (2 atoms): 323 s on 8 vCPUs (AMD EPYC).", "r²SCAN+rVV10 search for saddles and their ends in VASP, with the learned potential PET-MAD choosing the steps (82 atoms): 3,440 s on 32 vCPUs (AMD EPYC).", "search for open lines to the bond with the learned potential PET-MAD and D3(BJ) (82 atoms): 386 s on 16 vCPUs (AMD EPYC).", "search for an intact product with the learned potential PET-MAD and D3(BJ) (82 atoms): 207 s on 16 vCPUs (Intel Xeon)."]}